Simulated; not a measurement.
{"formula": "Cr2NiRh5", "space_group": "I4/mmm", "property": "plasma frequency and Fermi velocity", "method": {"name": "r²SCAN", "program": "The DFT code and BoltzTraP2 26.3.1", "known_error": "In our tests on 28 metals, its plasma frequencies missed the measured ones by 13% in the median and were mostly too high, most of all in the magnets Fe and FeSn, at 1.7 and 2.6 times the measured."}, "notes": ["BoltzTraP2 interpolated the bands from 1183 irreducible k-points. The sums over the Fermi surface are at 300 K, without spin–orbit coupling. The plasma frequency is Drude's, unscreened. All electrons are taken to have one mean free path λ, which isn't calculated. Correlations that make electrons heavier are left out.", "These are the figures of the magnetic order that is given, and can change much with that order.", "The remaining notes are on the crystal's structure and ground state.", "r²SCAN puts the magnetic metals Cr, Fe and Co too low in energy beside many of their compounds, so one that has been made can seem unstable, most of all where that element is among its competing phases.", "r²SCAN can give a metal moments that are too large, or that the real one lacks, and can choose the wrong order."], "caution": "The crystal's structure or ground state is in some doubt; see the notes after the results.", "values": {"plasma_frequency_eV": 6.31, "rms_fermi_velocity_1e5_m_per_s": 4.25, "resistivity_times_mean_free_path_1e-16_ohm_m2": 5.73, "lowest_plasma_frequency_eV": 6.18, "highest_plasma_frequency_eV": 6.38, "resistivity_times_mean_free_path_along_best_axis_1e-16_ohm_m2": 5.58, "resistivity_times_mean_free_path_along_worst_axis_1e-16_ohm_m2": 6.07, "spin_polarisation_of_current_percent": 37}, "structure": {"cell": {"a": 5.342, "c": 7.436}, "sites": [["Cr", "4c", 0, 0.5, 0], ["Ni", "2a", 0, 0, 0], ["Rh", "2b", 0, 0, 0.5], ["Rh", "8f", 0.25, 0.25, 0.25]], "relaxed_in": "r²SCAN", "starting_structure": "a calculated one from the Alexandria database"}, "ground_state": {"method": "r²SCAN", "program": "dft", "energy_above_hull_meV_per_atom": 31, "magnetic_order": "ferrimagnetic", "kind_of_order_is_decided_in_this_method": false}, "notes_on_the_results": {"notes": ["The plasma frequency is 6.38 eV in the ab plane and 6.18 along c, with a root mean square of 6.31.", "The resistivity times λ is 5.58 × 10⁻¹⁶ Ω m² in the ab plane and 6.07 along c, with a harmonic mean of 5.73.", "The mean plasma frequency is 5.22 eV for the majority spin and 3.55 eV for the minority spin, which add in squares. In these sums the two spins have 0.67 and 0.45 states per eV and atom, with root-mean-square velocities of 4.55 and 3.78 × 10⁵ m/s. With one relaxation time, the current's spin polarisation is 37%, in favour of the majority spin.", "The remaining notes are on the crystal's structure and ground state.", "The magnetic order is undecided, since the lowest states are too close to rank with confidence."]}, "run_times": {"this_property": ["r²SCAN single point with band energies, 9 runs (8 atoms, 10×10×10 k-mesh, spin-polarised): from 13 s (bands at 75 k-points) to 31 s (bands at 394 k-points) on 16 vCPUs (AMD EPYC), summing to 3.6 min.", "BoltzTraP2, band interpolation and Boltzmann transport, 4 runs (8 atoms, 27 bands): from 14 s (75 irreducible k-points) to 31 s (1,183 irreducible k-points) on 4 vCPUs (AMD EPYC), summing to 77 s.", "Together these used 63 vCPU-minutes."]}}